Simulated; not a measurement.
{"formula": "NdP5", "space_group": "P2_1/m", "property": "band gap under pressure", "method": {"name": "r²SCAN, from cells of slightly less and more volume with the shape and atoms relaxed, at 0 K", "program": "our DFT code", "known_error": "In our tests of r²SCAN on nine mostly stiff crystals without moments, the gap's dE/d ln V was on average 1.0 eV from the measured one and its dE/dP 7 meV per GPa, though a soft crystal's error per GPa can be many times that; none of those tests used our PAW files with 4f in the core."}, "notes": ["With 4f held in the core, the band edges are those of the other electrons, and the real crystal may have a 4f level between them.", "The remaining notes are on the crystal's structure and ground state.", "Nd is calculated as trivalent, with its 4f electrons held in the core, so their moment and levels are left out. Its PAW file is pslibrary's, regenerated with an added f projector that was set by agreement with VASP."], "caution": "The crystal's structure or ground state is in some doubt; see the notes after the results.", "structure": {"cell": {"a": 5.06, "b": 9.58, "c": 5.471, "beta": 102.19}, "sites": [["Nd", "2e", 0.0084, 0.25, 0.3491], ["P", "2e", 0.2924, 0.25, 0.9011], ["P", "4f", 0.2946, 0.5303, 0.4014], ["P", "4f", 0.3858, 0.5901, 0.0481]], "relaxed_in": "r²SCAN", "starting_structure": "a calculated one from the Materials Project"}, "values": {"gap_slope_with_pressure_meV_per_GPa": -28.9, "gap_slope_with_log_volume_eV": 1.75, "least_direct_gap_slope_with_log_volume_eV": 1.27, "hydrostatic_bulk_modulus_GPa": 60.6}, "ground_state": {"method": "r²SCAN", "program": "our DFT code", "energy_above_hull_meV_per_atom": 0, "band_gap_eV": 0.18, "magnetic_order_without_4f_moments": "none"}, "notes_on_the_results": {"notes": ["With 1% less and more volume (steps of 0.01 in ln V), and the shape and atoms relaxed, the pressure changes by +0.61 and −0.60 GPa, which is a bulk modulus of 60.6 GPa. Each 1% of volume changes a by 0.53%, b by 0.18% and c by 0.21%, and the angles too.", "The r²SCAN gap changes by −18 meV when squeezed and by +17 meV when stretched, so dE/d ln V is 1.75 eV and dE/dP is −28.9 meV per GPa.", "The least direct gap changes by −13 meV when squeezed and by +13 meV when stretched, so its dE/d ln V is 1.27 eV and its dE/dP is −20.9 meV per GPa.", "The remaining notes are on the crystal's structure and ground state.", "In r²SCAN, a gap as narrow as this crystal's is often half the real one, or less."]}, "run_times": {"this_property": ["Our DFT code, r²SCAN relaxation in a fixed cell, 9 runs (12 atoms, 168 k-points): from 9 s (1 step) to 25 s (5 steps) on 16 vCPUs (AMD EPYC), summing to 2.5 min.", "Our DFT code, r²SCAN single point with band energies, 3 runs (12 atoms, bands at 174 k-points): from 11 s (84 k-points) to 13 s (108 k-points) on 16 vCPUs (AMD EPYC), summing to 36 s.", "Together these used 49 vCPU-minutes."]}}